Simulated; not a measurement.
{"formula": "CsRbAuBr", "space_group": "R3m", "property": "band gap", "method": {"name": "HSE06, without phonons or spin–orbit coupling, but for the values that name the coupling", "program": "dft", "known_error": "In our tests on 150 semiconductors to which it gave 1 to 4 eV, HSE06 missed the measured gap by 0.3 eV on average, and was up to about 1 eV too narrow in ionic ones."}, "notes": ["HSE06's band edges were sought on its k-mesh, at points where the ground state's bands lie at or near their edges, and where its own levels pointed to a narrower gap. So a place that symmetry doesn't fix is usually taken from those bands, and is only rough.", "The change that spin–orbit coupling makes to the gap is from HSE06 made self-consistent with it.", "Coordinates of k are in the reciprocal axes of the conventional cell."], "values": {"band_gap_eV": 3.39, "gap_type": "indirect", "valence_top_at": "near k = (0.32, 0.35, 0.5)", "conduction_bottom_at": "zone-boundary point k = (0, 0, 1.5)", "least_direct_gap_eV": 3.64, "least_direct_gap_at": "zone-boundary point k = (0.5, 0, 0.5)", "band_gap_with_spin_orbit_eV": 3.35, "least_direct_gap_with_spin_orbit_eV": 3.6}, "structure": {"cell": {"a": 4.928, "c": 24.638}, "sites": [["Cs", "3a", 0, 0, 0], ["Rb", "3a", 0, 0, 0.4994], ["Au", "3a", 0, 0, 0.2463], ["Br", "3a", 0, 0, 0.7554]], "relaxed_in": "r²SCAN+rVV10", "starting_structure": "a calculated one from the Alexandria database"}, "ground_state": {"method": "r²SCAN+rVV10", "program": "dft", "energy_above_hull_meV_per_atom": 74, "band_gap_eV": 3.14, "band_gap_with_spin_orbit_eV": 3.1, "magnetic_order": "none"}, "run_times": {"this_property": ["HSE06 single point with band energies, 2 runs (4 atoms): 8 s (25 k-points, bands at 3 k-points) and 11 s (32 k-points, bands at 1 k-point) on 16 vCPUs.", "HSE06+SOC single point with band energies (4 atoms, 25 k-points, bands at 3 k-points): 81 s on 16 vCPUs (Intel Xeon).", "Together these used 27 vCPU-minutes."]}}